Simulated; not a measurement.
{"formula": "LiCaNp2O8", "space_group": "Cm", "property": "orbital make-up of the electronic states", "method": {"name": "r²SCAN+U (U = 1 eV on Np), with Löwdin's projections of the states", "program": "dft", "known_error": "We haven't tested it with a U on an f shell, and without a U another choice of orbitals often changes a share by 10 to 60% of itself, and typically moves a centre by 0.1 eV, or by 0.3 for an early metal's d and 0.7 for a metal's p."}, "notes": ["The DFT code projects the states on free atoms' orbitals, made orthogonal by Löwdin's method, and our own script averages over energy, so counts and shares are approximate.", "A shell's centre is the mean energy of the middle 80% of its filled states, over all its element's atoms, and its marks are the means around their 10% and 90% points. Its count includes its share of the bonds, so a formally empty shell has one too.", "What a shell has below the lowest energy that is counted, as in the 2s bands of N, O and F, is left out, so its count can be short.", "Energies are from the valence-band top, and states are counted down to −12 eV. A shell may have gaps between its marks, so its centre is a mean and needn't be a level. Weight in a distant band can pull a mark far out, and the centre too.", "The U lowers the filled states of the shell that it acts on and raises the empty ones, so these figures depend on its size.", "In reality the 5f states of Np are much changed by spin–orbit coupling and by correlation, which are left out, so their figures are only a rough guide.", "The shares of the highest filled and the lowest empty state are means over any states that are degenerate with them. Those within 0.3 eV can differ, since a flatter band nearby can outweigh that state.", "The rest of the states lies in shells that aren't named, such as most elements' outer s, or in no orbital, as between the atoms. Most metals' empty p shells aren't projected on, so their neighbours' counts and shares take in part of that weight.", "The empty d shell of Ca is projected on for the shares, and not for the counts.", "The d shells of Ca and Np are wide enough to take in part of the neighbours' states, so their weight in the filled states can be too high.", "The remaining notes are on the crystal's structure and ground state.", "The ground state's moments on neptunium are the spins alone, without the orbital moments that spin–orbit coupling brings. The real moments on neptunium, and their order, may be quite different, or they may vanish.", "With spin–orbit coupling a gap in r²SCAN+U is usually too narrow, so it needn't be nearer the real one than the gap without.", "r²SCAN+U can choose the wrong magnetic order, or give one to a crystal that really has none.", "With a U, an order of the f orbitals can distort a crystal far more than it really does."], "caution": "The crystal's structure or ground state is in some doubt; see the notes after the results.", "structure": {"cell": {"a": 7.085, "b": 6.678, "c": 6.958, "beta": 91.16}, "sites": [["Li", "2a", 0, 0, 0], ["Ca", "2a", 0.0176, 0, 0.5036], ["Np", "2a", 0.5153, 0, 0.2478], ["Np", "2a", 0.5172, 0, 0.7576], ["O", "2a", 0.3372, 0, 0.0188], ["O", "2a", 0.3386, 0, 0.5025], ["O", "2a", 0.6942, 0, 0.4871], ["O", "2a", 0.6967, 0, 0.0042], ["O", "4b", 0.0154, 0.2214, 0.2442], ["O", "4b", 0.0159, 0.2203, 0.7619]], "relaxed_in": "r²SCAN+U (U = 1 eV on Np)", "starting_structure": "a calculated one from the Alexandria database"}, "values": {"filled_shells": {"Np 6d": {"electrons_per_atom": 1.6, "centre_eV": -3.59, "lower_mark_eV": -4.4, "upper_mark_eV": -2.0}, "Np 5f": {"electrons_per_atom": 3.5, "centre_eV": -1.99, "lower_mark_eV": -3.4, "upper_mark_eV": -0.4}, "O 2p": {"electrons_per_atom": 4.5, "centre_eV": -2.48, "lower_mark_eV": -4.1, "upper_mark_eV": -0.8}}, "shares_within_0.3_eV_of_the_valence_band_top_percent": {"Np 5f": 50, "O 2p": 45, "the rest": 4}, "shares_within_0.3_eV_of_the_conduction_band_bottom_percent": {"Np 5f": 97, "O 2p": 3}, "shares_of_the_highest_filled_state_percent": {"O 2p": 49, "Np 5f": 46, "the rest": 4}, "shares_of_the_lowest_empty_state_percent": {"Np 5f": 97, "O 2p": 2}, "other_spins_edge_below_the_valence_band_top_eV": 0.1, "other_spins_edge_above_the_conduction_band_bottom_eV": 0.02, "top_and_bottom_have_opposite_spins": true}, "ground_state": {"method": "r²SCAN+U", "program": "dft", "energy_above_hull_meV_per_atom": 67, "magnetic_order": "ferromagnetic", "kind_of_order_is_decided_in_this_method": false}, "notes_on_the_results": {"notes": ["The remaining notes are on the crystal's structure and ground state.", "The crystal's relaxation began in space group C2/m with 12 atoms in the primitive cell, and didn't keep that symmetry.", "The magnetic order is undecided, since the lowest states are too close to rank with confidence.", "The electrons with a U may settle in several states, and this is the lowest that a search found in this cell."]}, "run_times": {"this_property": ["r²SCAN+U single point with density of states, 2 runs (12 atoms, 100 k-points, 1,152-point k-mesh for the density of states, spin-polarised): 1.8 to 3.1 min each on 16 vCPUs (Intel Xeon).", "Of these, the runs added for the analysis of the shells (methods run: r²SCAN+U) used 29 vCPU-minutes.", "Of these, the runs added for the analysis of the band edges (methods run: r²SCAN+U) used 49 vCPU-minutes.", "A calculation may also rest on runs that weren't added for it."]}}